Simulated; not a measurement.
{"formula": "CsAgF5", "space_group": "Immm", "property": "relaxed structure and formation energy", "method": {"name": "r²SCAN", "program": "dft", "known_error": "On oxides and halides in our tests, it missed measured formation enthalpies by 0.07 eV per atom and volumes by 1% on average. Its competing phases and elements may have used any of our builds. Put on one zero, their energies agreed within 0.13 meV per atom in nine of ten, but about one magnetic run in fifty ended in another state."}, "notes": ["A learned potential took the relaxation's first steps, and DFT finished it. No distortion of lower symmetry was looked for, except any that an order of spins or orbitals brings, so the crystal may be unstable against one.", "The hull is built from a list of measured and predicted phases of these elements, in the same method. Most of those were relaxed by a learned potential and then loosely by DFT, which in a few left the potential's cell as it was.", "In our tests the cohesive energies of 22 transition metals missed by 0.4 eV per atom on average, and a compound carries its elements' errors in proportion.", "A label such as F1 counts that element's sites, in the structure's order.", "The formation energy is relative to bcc Cs, fcc Ag and F₂ molecules.", "Its gap is called direct or indirect in the zone of the magnetic cell, which is twice as large as the crystal's primitive cell and folds its bands.", "r²SCAN can choose the wrong magnetic order, or give one to a crystal that really has none."], "caution": "Some of these results are doubtful; see the notes after them.", "values": {"formation_energy_eV_per_atom": -1.697, "energy_above_hull_meV_per_atom": 6, "cohesive_energy_eV_per_atom": 2.83, "band_gap_eV": 0.15, "gap_is_direct": false, "least_direct_gap_eV": 0.22, "density_g_per_cm3": 4.46, "volume_Å3_per_atom": 17.86, "magnetic_order": "antiferromagnetic", "kind_of_order_is_decided_in_this_method": true, "net_moment_μB_per_formula_unit": 0.0, "dimensions_of_bonding": 3, "is_polar": false, "nearest_neighbours_Å": {"Ag–F": 1.91, "Cs–F": 3.21}, "neighbours": {"Cs": "14 F (8 at 3.21, 4 at 3.33 and 2 at 3.41 Å)", "Ag": "6 F (4 at 1.91 and 2 at 2.11 Å) [AgF₆ octahedron, uneven bonds]", "F1": "2 Ag at 2.11 Å (180° apart) and 2 Cs at 3.41 Å", "F2": "1 Ag at 1.91 Å and 3 Cs (2 at 3.21 and 1 at 3.33 Å)"}, "lowest_mixture_of_other_formulas": [{"formula": "CsAgF6", "space_group": "R-3", "share_of_atoms": 0.571, "formation_energy_eV_per_atom": -1.531, "structure_is_from": "our own calculations"}, {"formula": "CsAgF4", "space_group": "P2_1/c", "share_of_atoms": 0.429, "formation_energy_eV_per_atom": -1.933, "structure_is_by_analogy": true}], "energy_above_that_mixture_meV_per_atom": 6}, "structure": {"cell": {"a": 4.214, "b": 6.814, "c": 8.708}, "sites": [["Cs", "2a", 0, 0, 0], ["Ag", "2c", 0.5, 0.5, 0], ["F", "2d", 0.5, 0, 0.5], ["F", "8l", 0, 0.2014, 0.3478]], "relaxed_in": "r²SCAN", "before_relaxation": {"source": "a calculated one from the Alexandria database", "space_group": "C2/m", "cell": {"a": 11.214, "b": 4.291, "c": 6.95, "beta": 126.98}, "sites": [["Cs", "2a", 0, 0, 0], ["Ag", "2d", 0, 0.5, 0.5], ["F", "2c", 0, 0, 0.5], ["F", "4i", 0.3458, 0, 0.1516], ["F", "4i", 0.3521, 0, 0.5627]]}}, "notes_on_the_results": {"notes": ["The crystal's relaxation began in space group C2/m with 7 atoms in the primitive cell, and ended within 0.03 Å of the higher symmetry of space group Immm.", "Through its 6 F, Ag shares corners with 2 Ag (Ag–F–Ag 180°). That count leaves out Cs.", "No other structure of this formula was found to lie lower.", "In r²SCAN, a gap as narrow as this crystal's is often half the real one, or less."]}, "run_times": {"relaxation_and_ground_state": ["The learned potential PET-MAD, first guess at the structure, which DFT may not use (7 atoms): 10 s on 4 vCPUs (AMD EPYC).", "r²SCAN single point, 5 runs (7 atoms): from 6 s (72 k-points, spin-polarised) to 16 s (256 k-points, light settings) on 4 vCPUs (Intel Xeon), summing to 52 s.", "r²SCAN single point, 4 runs (14 atoms, spin-polarised, light settings): from 5 s (120 k-points) to 14 s (128 k-points) on 16 vCPUs, summing to 35 s.", "r²SCAN relaxation, 6 runs: from 5 s (7 atoms, 720 k-points, 2 steps) to 81 s (14 atoms, 360 k-points, spin-polarised, 2 steps) on 16 vCPUs, summing to 3.2 min.", "r²SCAN relaxation, 2 runs (14 atoms, 84 k-points, spin-polarised): 18 min (16 steps) and 23 min (15 steps) on 16 vCPUs (Intel Xeon).", "r²SCAN relaxation (14 atoms, 200 k-points, spin-polarised, 2 steps): 3.2 min on 32 vCPUs (Intel Xeon).", "r²SCAN single point, 2 runs (14 atoms, 200 k-points, spin-polarised): 4.8 to 6.2 min each on 16 vCPUs (Intel Xeon).", "r²SCAN single point with band energies, 3 runs (14 atoms, 360 k-points, spin-polarised): from 28 s (bands at 15 k-points) to 70 s (bands at 88 k-points) on 16 vCPUs (Intel Xeon), summing to 2.6 min.", "Together these used 17 vCPU-hours."]}}